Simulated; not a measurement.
{"subject": "Diffusion of C as an interstitial along the coincidence interface of Si-terminated CoSi2(111) with Ta-terminated WC-type TaN(0001)", "series": ["Interstitials diffusing along the coincidence interface of Si-terminated CoSi2(111) with Ta-terminated WC-type TaN(0001), in which the moving element changes", "Diffusion of C as an interstitial along interfaces of CoSi2 (fluorite), in which the liner or cap changes"], "method": "Plane-wave PAW r²SCAN, at a cutoff of 510 eV, with no spin–orbit coupling, zero-point energy, tunnelling or entropy. The periodic cell has 189 sites and one defect, 9.9 Å from its images. Its size is fixed, as are the atoms at its second interface, 15.5 Å away through the CoSi2 and 11.0 Å on the other side. The perfect crystal's cell has 96 sites, and meshes that are about as dense. A learned potential proposed the defect's forms and the hops between them, some of several atoms at once, from 4.5 Å into the CoSi2, where heights are negative, to 1.0 Å beyond the interface. The guest wasn't tried on the sites of the TaN or inside that, where it may lie lower. An optimiser of ours then relaxed on r²SCAN's forces the forms that might be lowest, and the forms and saddles of the lowest routes, aiming at 0.03 eV/Å, on 4 k-points and with a Gaussian smearing of 0.25 eV. Those runs had no spin. For some lesser hop it found only a path that stays under the route's top, and no saddle. Hops in which atoms pass from site to site in a ring round the cell, or that take an antisite about half its width from the rest of the defect, were left out. Each relaxed hop was traced from end to end, in steps that move no atom by more than about 1 Å, so a short one may have no points but its ends and its top. No frequencies were calculated. Each energy is a single point on 24 k-points, with a search for lower electronic states, extrapolated from a smearing of 0.15 eV. There the program solves a few k-points and interpolates to the rest, and the search's trials take a coarser mesh. The other methods are such single points on r²SCAN's deciding structures, on 24 k-points, scaled to their own volume of CoSi2: PBEsol (480 eV, lengths × 0.9993) and RPBE (480 eV, lengths × 1.0144). Lengths, charges and moments are r²SCAN's. A route is a chain of hops that carries C on without end, at least partly along the named direction, and its migration barrier is its highest point over that defect's lowest form. Each migration barrier counts from the lowest state in its own cell, so where the interface binds the mover it can have a higher one than the crystal and still carry more.", "known_errors": "In random cases without a gap, a second search, twice as hard and on another potential, changed the easiest direction's value by 0.03 eV on average (2% of the mean value), and by over 0.1 eV in 4 of 32, and the other direction's by 0.02 eV on average (1% of the mean value), and by over 0.1 eV in 3 of 32. In tests, mostly of metals' grain boundaries, a new search in a cell of about twice the area changed the easiest direction's value by 0.15 eV on average (8% of the mean value), and by over 0.1 eV in 7 of 12, and the other direction's by 0.13 eV on average (6% of the mean value), and by over 0.1 eV in 3 of 11. One ordered boundary or interface at 0 K isn't a real one, which is more disordered and has many routes. ", "lab_check": "This sort missed its lab check, of activation energies along wires' interfaces. Differences between liners or caps were off by 0.39 eV, or 128% of their measured size. Real liners and caps are often amorphous, and ours are crystals.", "clean_interface": {"method": "r²SCAN", "surface_cells_of_wire_and_partner": [7, 12], "angle_between_their_shortest_lattice_vectors_deg": 10.9, "wire_strain_percent": 0, "partner_principal_strains_percent": [-2.2, -2.2], "wire_thickness_A": 15.5, "partner_thickness_A": 11.0, "wire_atoms_in_a_full_layer": 21, "wire_atoms_added_at_the_interface": 0, "wires_outer_layers": [{"atoms": 21, "spacing_from_the_partners_first_layer_A": 2.78}], "pairs_across_the_interface": {"Co-N": {"shortest_A": 3.96}, "Co-Ta": {"shortest_A": 2.75, "within_3.55_A": {"pairs_per_nm2": 21.0, "mean_A": 3.06}}, "Si-N": {"shortest_A": 3.57}, "Si-Ta": {"shortest_A": 2.42, "within_3.37_A": {"pairs_per_nm2": 25.7, "mean_A": 2.79}}}, "a_layer_of_the_wire": "It has 3 planes, over which its values are means. The outermost plane is 2.15 Å from the partner's first layer.", "work_of_separation_J_m2": 3.88, "work_of_parting_one_layer_within_the_wire_J_m2": 2.96, "found_by": "learned potentials' searches over translations and the number of the wire's formula units, with the lowest forms relaxed in r²SCAN. The orientation and termination were chosen, and the interface was kept sharp."}, "doubts": ["Some of these results are doubtful; see the notes after them."], "in_the_perfect_crystal": [{"defect": "C as an interstitial", "searched": {"PET-MAD": {"starts": 29, "forms": 5, "paths": 124}, "r²SCAN": {"forms": 5, "paths": 1, "further_tops_looked_at": 5}}, "forms": [{"form": "A", "C": {"neighbours_A": {"Si": [2.11, 2.12, 2.13, 2.13, 2.23, 2.57, 2.57, 2.63]}, "next_atom_beyond_those_A": 3.49, "Voronoi_volume_A3": 10.4, "Bader_charge_e": -2.27}, "antisites": ["C on Co"], "atoms_between_sites": ["Co"], "host_atoms_well_off_their_sites": 1, "over_the_lowest_form_eV": {"r²SCAN": 0.0}}, {"form": "B", "C": {"neighbours_A": {"Si": [1.74, 1.74], "Co": [1.81, 1.82]}, "next_atom_beyond_those_A": 3.02, "Voronoi_volume_A3": 10.2, "Bader_charge_e": -2.05}, "over_the_lowest_form_eV": {"r²SCAN": 0.9}}, {"form": "C", "C": {"neighbours_A": {"Si": [1.75, 2.14, 2.31, 2.33], "Co": [2.04, 2.04, 2.1]}, "next_atom_beyond_those_A": 2.87, "Voronoi_volume_A3": 9.1, "Bader_charge_e": -1.87}, "over_the_lowest_form_eV": {"r²SCAN": 1.46}}], "main_hops": [{"hop": 1, "between_forms": ["B", "C"], "atoms_that_move_A": [["C", 1.1]], "C_at_the_top": {"neighbours_A": {"Si": [1.73, 1.97, 2.09], "Co": [1.87, 2.25]}, "next_atom_beyond_those_A": 2.53, "Voronoi_volume_A3": 10.1, "Bader_charge_e": -2.06}, "top_over_its_two_ends_eV": {"r²SCAN": [0.62, 0.06]}, "top_over_the_lowest_form_eV": {"r²SCAN": 1.52}}], "lowest_route_in_any_direction": {"hops_in_a_repeat": 4, "repeat_A": 3.76, "highest_hop": 1, "migration_barrier_eV": {"r²SCAN": 1.52, "PBEsol": 1.54, "RPBE": 1.18}}}], "at_the_interface": [{"defect": "C as an interstitial", "searched": {"PET-MAD": {"starts": 207, "forms": 105, "paths": 466}, "r²SCAN": {"forms": 22, "paths": 14, "further_tops_looked_at": 8}}, "forms": [{"form": "A", "C": {"height_A": -0.13, "neighbours_A": {"Co": [1.84], "Si": [1.84], "Ta": [2.0, 2.05]}, "next_atom_beyond_those_A": 2.5, "Voronoi_volume_A3": 10.5, "Bader_charge_e": -1.98}, "over_the_lowest_form_eV": {"r²SCAN": 0.0}}, {"form": "B", "C": {"height_A": -0.15, "neighbours_A": {"Si": [1.84], "Co": [1.95], "Ta": [2.06, 2.06, 2.22]}, "next_atom_beyond_those_A": 2.69, "Voronoi_volume_A3": 10.0, "Bader_charge_e": -1.93}, "over_the_lowest_form_eV": {"r²SCAN": 0.09}}, {"form": "C", "C": {"height_A": -0.14, "neighbours_A": {"Si": [1.83], "Co": [1.96], "Ta": [2.04, 2.06, 2.28]}, "next_atom_beyond_those_A": 2.71, "Voronoi_volume_A3": 10.1, "Bader_charge_e": -1.94}, "over_the_lowest_form_eV": {"r²SCAN": 0.17}}, {"form": "D", "C": {"height_A": -0.15, "neighbours_A": {"Si": [1.79], "Co": [1.93], "Ta": [2.01, 2.11, 2.14]}, "next_atom_beyond_those_A": 2.69, "Voronoi_volume_A3": 9.6, "Bader_charge_e": -2.0}, "over_the_lowest_form_eV": {"r²SCAN": 0.27}}, {"form": "E", "C": {"height_A": -0.39, "neighbours_A": {"Si": [1.91, 2.21], "Co": [2.02, 2.08], "Ta": [2.15, 2.32, 2.35]}, "next_atom_beyond_those_A": 2.92, "Voronoi_volume_A3": 9.3, "Bader_charge_e": -1.89}, "atoms_between_sites": ["C", "Si"], "host_atoms_well_off_their_sites": 1, "over_the_lowest_form_eV": {"r²SCAN": 0.37}}, {"form": "F", "C": {"height_A": -0.13, "neighbours_A": {"Co": [1.78], "Si": [1.87], "Ta": [1.97, 2.15, 2.32]}, "next_atom_beyond_those_A": 2.92, "Voronoi_volume_A3": 10.4, "Bader_charge_e": -1.96}, "atoms_between_sites": ["C", "Co", "Si"], "host_atoms_well_off_their_sites": 2, "over_the_lowest_form_eV": {"r²SCAN": 0.86}}, {"form": "G", "C": {"height_A": -0.12, "neighbours_A": {"Si": [1.82], "Co": [1.86], "Ta": [2.02, 2.02]}, "next_atom_beyond_those_A": 2.45, "Voronoi_volume_A3": 10.4, "Bader_charge_e": -2.01}, "atoms_between_sites": ["C", "Co", "Co", "Si", "Si"], "host_atoms_well_off_their_sites": 3, "over_the_lowest_form_eV": {"r²SCAN": 0.92}}], "main_hops": [{"hop": 1, "between_forms": ["E", "C"], "atoms_that_move_A": [["Si", 0.94]], "Si_at_the_top": {"height_A": -1.25, "neighbours_A": {"C": [1.86], "Co": [2.09, 2.25, 2.3], "Si": [2.38, 2.46], "Ta": [2.51]}, "next_atom_beyond_those_A": 2.79, "Voronoi_volume_A3": 12.4, "Bader_charge_e": 0.98}, "top_over_its_two_ends_eV": {"r²SCAN": [0.03, 0.23]}, "top_over_the_lowest_form_eV": {"r²SCAN": 0.4}}, {"hop": 2, "between_forms": ["A", "B"], "atoms_that_move_A": [["C", 1.94]], "C_at_the_top": {"height_A": -0.19, "neighbours_A": {"Si": [1.8], "Ta": [2.04, 2.05], "Co": [2.1]}, "next_atom_beyond_those_A": 2.58, "Voronoi_volume_A3": 10.3, "Bader_charge_e": -1.93}, "top_over_its_two_ends_eV": {"r²SCAN": [0.91, 0.82]}, "top_over_the_lowest_form_eV": {"r²SCAN": 0.91}}, {"hop": 3, "between_forms": ["F", "B"], "atoms_that_move_A": [["C", 1.75], ["Si", 0.95], ["Co", 0.92]], "C_at_the_top": {"height_A": -0.35, "neighbours_A": {"Co": [1.93], "Si": [2.12, 2.15, 2.42], "Ta": [2.18, 2.21, 2.36]}, "next_atom_beyond_those_A": 3.07, "Voronoi_volume_A3": 10.6, "Bader_charge_e": -1.72}, "top_over_its_two_ends_eV": {"r²SCAN": [0.52, 1.28]}, "top_over_the_lowest_form_eV": {"r²SCAN": 1.38}}, {"hop": 4, "between_forms": ["D", "G"], "atoms_that_move_A": [["C", 1.92], ["Si", 0.89], ["Co", 0.88], ["Si", 0.84]], "C_at_the_top": {"height_A": -0.24, "neighbours_A": {"Co": [1.87], "Si": [1.93, 2.29], "Ta": [2.02, 2.05]}, "next_atom_beyond_those_A": 2.82, "Voronoi_volume_A3": 10.2, "Bader_charge_e": -1.86}, "top_over_its_two_ends_eV": {"r²SCAN": [1.26, 0.61]}, "top_over_the_lowest_form_eV": {"r²SCAN": 1.53}}], "lowest_route_along_[-101]": {"hops_in_a_repeat": 7, "repeat_A": {"[-101]": 1.88, "[1-21]": 9.76}, "highest_hop": 4, "migration_barrier_eV": {"r²SCAN": 1.53, "PBEsol": 1.39, "RPBE": 1.34}}, "lowest_route_along_[1-21]": {"hops_in_a_repeat": 7, "repeat_A": {"[-101]": 1.88, "[1-21]": 9.76}, "highest_hop": 4, "migration_barrier_eV": {"r²SCAN": 1.53, "PBEsol": 1.39, "RPBE": 1.34}}}], "result": {"in the perfect crystal": {"migration_barrier_eV": {"r²SCAN": 1.52, "PBEsol": 1.54, "RPBE": 1.18}}, "along [-101]": {"migration_barrier_eV": {"r²SCAN": 1.53, "PBEsol": 1.39, "RPBE": 1.34}}, "along [1-21]": {"migration_barrier_eV": {"r²SCAN": 1.53, "PBEsol": 1.39, "RPBE": 1.34}}, "segregation_energy_eV_negative_if_bound": {"r²SCAN": -1.8, "PBEsol": -1.59, "RPBE": -1.81}, "easiest_top_over_the_lowest_state_in_the_perfect_crystal_eV": {"r²SCAN": -0.27, "PBEsol": -0.2, "RPBE": -0.47}, "easiest_direction_less_the_perfect_crystal_eV": {"r²SCAN": 0.02, "PBEsol": -0.15, "RPBE": 0.16}, "agreement": "The methods disagree on the sign. In PBEsol the migration barrier is lower along the interface. In RPBE the migration barrier is higher along the interface. In r²SCAN the difference is within 0.05 eV of zero. They span 0.31 eV, or 194% of the largest.", "with_the_segregation_energy_counted": {"about": "That difference plus the segregation energy is the change in the activation energy of the flux that this defect carries, while it's dilute and in equilibrium with the perfect crystal. A strongly bound one soon fills its sites, and then gains less. Another defect may carry more.", "easiest_direction_less_the_perfect_crystal_eV": {"r²SCAN": -1.79, "PBEsol": -1.74, "RPBE": -1.65}, "agreement": "The methods agree on the sign. In r²SCAN, PBEsol and RPBE that flux has a lower activation energy along the interface. They span 0.14 eV, or 8% of the largest."}, "log10_rates": {"about": "The common logarithm of (kT/h) exp(−E/kT), per second, with that migration barrier as E. The prefactor is assumed, and entropies and correlation are left out, so it may be off by a few powers of ten. It's for a defect that is already there.", "at_100_C": {"easiest direction": {"r²SCAN": -7.8, "PBEsol": -5.9, "RPBE": -5.2, "spread": 2.6}, "perfect crystal": {"r²SCAN": -7.6, "PBEsol": -7.9, "RPBE": -3.0, "spread": 4.9}}, "at_400_C": {"easiest direction": {"r²SCAN": 1.7, "PBEsol": 2.7, "RPBE": 3.1, "spread": 1.4}, "perfect crystal": {"r²SCAN": 1.8, "PBEsol": 1.6, "RPBE": 4.3, "spread": 2.7}}}}, "structures": {"of": "C as an interstitial, at the interface, relaxed in r²SCAN", "cell_A": [[9.3964, 3.255, 0.0], [-7.5171, 6.51, 0.0], [-0.1639, 0.9145, 26.5371]], "interface_at_z_A": 13.27, "symbols": "Si Si Si Si Si Si Si Co Co Co Co Co Co Co Si Si Si Si Si Si Si N N N N N N N N N N N N Ta Ta Ta Ta Ta Ta Ta Ta Ta Ta Ta Ta Si Si Si Si Si Si Si Co Co Co Co Co Co Co Si Si Si Si Si Si Si Si Si Si Si Si Si Si Co Co Co Co Co Co Co Si Si Si Si Si Si Si Si Si Si Si Si Si Si Co Co Co Co Co Co Co Si Si Si Si Si Si Si Si Si Si Si Si Si Si Co Co Co Co Co Co Co Si Si Si Si Si Si Si Ta Ta Ta Ta Ta Ta Ta Ta Ta Ta Ta Ta N N N N N N N N N N N N Ta Ta Ta Ta Ta Ta Ta Ta Ta Ta Ta Ta N N N N N N N N N N N N Ta Ta Ta Ta Ta Ta Ta Ta Ta Ta Ta Ta C", "lowest_form_A": [[1.67, 10.32, 25.23], [-2.22, 3.85, 25.54], [-4.14, 7.26, 25.21], [1.7, 3.81, 25.21], [-0.37, 7.23, 25.24], [5.19, 3.73, 25.2], [3.33, 7.01, 25.23], [-0.28, 9.35, 25.7], [5.3, 6.03, 25.63], [-5.94, 5.94, 25.7], [-0.35, 2.76, 25.63], [-2.2, 6.02, 25.65], [3.42, 2.76, 26.13], [1.46, 6.03, 25.7], [7.32, 3.99, 0.1], [-3.95, 4.06, 0.1], [1.69, 0.74, 0.13], [-0.13, 4.01, 0.1], [-2.02, 7.27, 0.14], [3.58, 4.04, 0.13], [1.71, 7.27, 0.1], [3.73, 4.38, 21.62], [-0.01, 7.63, 21.68], [0.94, 4.9, 21.61], [1.87, 2.2, 21.62], [-2.83, 8.19, 21.63], [-1.88, 5.46, 21.58], [-0.97, 2.74, 21.58], [-4.71, 6.03, 21.6], [5.61, 6.57, 21.57], [6.53, 3.84, 21.6], [1.85, 9.8, 21.67], [2.8, 7.1, 21.67], [5.26, 4.99, 23.02], [1.55, 8.18, 23.33], [2.44, 5.46, 23.11], [3.42, 2.76, 23.17], [-1.25, 8.77, 23.11], [-0.32, 5.97, 23.08], [0.57, 3.22, 23.02], [-3.07, 6.56, 23.03], [-2.21, 3.84, 23.08], [8.09, 4.4, 23.07], [-5.94, 7.06, 23.11], [4.4, 7.66, 23.07], [-5.83, 5.08, 1.58], [-0.2, 1.82, 1.57], [-2.06, 5.09, 1.58], [3.56, 1.83, 1.79], [1.68, 5.09, 1.58], [-0.18, 8.35, 1.58], [5.44, 5.1, 1.57], [1.69, 7.25, 2.35], [7.32, 4.01, 2.34], [-3.95, 4.0, 2.34], [1.65, 0.72, 2.37], [-0.2, 3.99, 2.34], [-2.04, 7.24, 2.38], [3.57, 4.04, 2.38], [1.65, 9.41, 3.14], [-2.08, 2.91, 3.13], [-3.95, 6.16, 3.14], [1.67, 2.91, 3.14], [-0.17, 6.14, 3.15], [5.45, 2.92, 3.14], [3.57, 6.19, 3.14], [-3.98, 3.98, 4.65], [-5.86, 7.23, 4.67], [-0.23, 3.97, 4.66], [-2.09, 7.23, 4.68], [3.54, 3.98, 4.68], [1.66, 7.22, 4.66], [7.3, 3.98, 4.65], [3.54, 6.14, 5.44], [1.65, 9.39, 5.42], [-2.11, 2.89, 5.43], [-3.98, 6.15, 5.42], [1.65, 2.89, 5.42], [-0.22, 6.13, 5.44], [5.42, 2.89, 5.43], [3.54, 8.31, 6.17], [-0.23, 1.8, 6.17], [-2.11, 5.05, 6.19], [3.54, 1.8, 6.17], [1.66, 5.05, 6.2], [-0.22, 8.3, 6.19], [5.41, 5.05, 6.22], [-2.16, 2.87, 7.72], [-3.99, 6.14, 7.7], [1.6, 2.87, 7.71], [-0.25, 6.11, 7.74], [5.41, 2.88, 7.71], [3.52, 6.09, 7.72], [1.64, 9.35, 7.71], [5.38, 5.02, 8.56], [3.55, 8.25, 8.46], [-0.3, 1.76, 8.47], [-2.14, 5.02, 8.5], [3.52, 1.83, 8.46], [1.63, 5.02, 8.52], [-0.25, 8.28, 8.49], [-4.0, 3.92, 9.3], [-5.89, 7.2, 9.09], [-0.26, 3.92, 9.25], [-2.15, 7.2, 9.23], [3.5, 3.96, 9.32], [1.65, 7.2, 9.23], [7.25, 3.92, 9.31], [-0.28, 1.74, 10.71], [-2.19, 4.98, 10.75], [3.47, 1.8, 10.71], [1.61, 5.0, 10.76], [-0.3, 8.28, 10.73], [5.38, 5.0, 10.82], [3.54, 8.27, 10.71], [7.15, 3.79, 11.82], [-3.9, 3.87, 11.81], [-5.9, 7.19, 11.3], [-0.27, 3.89, 11.6], [-2.19, 7.17, 11.55], [3.44, 4.04, 11.81], [1.65, 7.26, 11.57], [-2.04, 2.67, 12.19], [-4.19, 6.12, 12.22], [1.65, 2.69, 12.23], [-0.34, 6.04, 11.92], [5.19, 2.8, 12.17], [3.58, 6.21, 12.17], [1.73, 9.51, 12.22], [5.33, 4.94, 14.13], [1.64, 8.19, 14.44], [2.47, 5.48, 14.36], [3.45, 2.8, 14.32], [-1.2, 8.71, 14.36], [-0.34, 5.95, 14.52], [0.57, 3.32, 14.42], [-3.08, 6.6, 14.42], [-2.19, 3.89, 14.37], [8.13, 4.37, 14.33], [-5.92, 7.13, 14.24], [4.43, 7.66, 14.33], [3.75, 4.4, 15.76], [0.01, 7.64, 15.9], [0.93, 4.93, 15.9], [1.88, 2.23, 15.8], [-2.8, 8.22, 15.83], [-1.91, 5.48, 15.92], [-0.97, 2.76, 15.85], [-4.69, 6.04, 15.8], [5.62, 6.57, 15.78], [6.57, 3.85, 15.76], [1.88, 9.84, 15.83], [2.83, 7.09, 15.85], [5.31, 4.93, 17.22], [1.57, 8.19, 17.31], [2.51, 5.48, 17.28], [3.44, 2.77, 17.25], [-1.26, 8.74, 17.28], [-0.32, 6.02, 17.34], [0.62, 3.3, 17.29], [-3.15, 6.57, 17.29], [-2.21, 3.84, 17.28], [8.13, 4.39, 17.26], [-5.96, 7.11, 17.25], [4.38, 7.65, 17.26], [3.75, 4.39, 18.71], [-0.0, 7.65, 18.75], [0.94, 4.93, 18.74], [1.88, 2.21, 18.72], [-2.83, 8.2, 18.73], [-1.9, 5.47, 18.74], [-0.96, 2.75, 18.72], [-4.72, 6.02, 18.72], [5.62, 6.56, 18.7], [6.56, 3.85, 18.71], [1.87, 9.82, 18.73], [2.81, 7.1, 18.74], [5.3, 4.93, 20.15], [1.55, 8.18, 20.24], [2.5, 5.47, 20.19], [3.43, 2.76, 20.18], [-1.27, 8.73, 20.19], [-0.32, 6.01, 20.2], [0.62, 3.29, 20.17], [-3.15, 6.56, 20.17], [-2.21, 3.84, 20.16], [8.12, 4.38, 20.17], [-5.97, 7.1, 20.18], [4.37, 7.65, 20.17], [0.78, 6.85, 13.14]], "top_of_the_easiest_route_A": [[1.67, 10.32, 25.23], [-2.22, 3.85, 25.54], [-4.14, 7.26, 25.21], [1.7, 3.81, 25.21], [-0.37, 7.23, 25.24], [5.19, 3.73, 25.2], [3.33, 7.01, 25.23], [-0.28, 9.35, 25.7], [5.3, 6.03, 25.63], [-5.94, 5.94, 25.7], [-0.35, 2.76, 25.63], [-2.2, 6.02, 25.65], [3.42, 2.76, 26.13], [1.46, 6.03, 25.7], [7.32, 3.99, 0.1], [-3.95, 4.06, 0.1], [1.69, 0.74, 0.13], [-0.13, 4.01, 0.1], [-2.02, 7.27, 0.14], [3.58, 4.04, 0.13], [1.71, 7.27, 0.1], [3.73, 4.38, 21.62], [-0.01, 7.63, 21.68], [0.94, 4.9, 21.61], [1.87, 2.2, 21.62], [-2.83, 8.19, 21.63], [-1.88, 5.46, 21.58], [-0.97, 2.74, 21.58], [-4.71, 6.03, 21.6], [5.61, 6.57, 21.57], [6.53, 3.84, 21.6], [1.85, 9.8, 21.67], [2.8, 7.1, 21.67], [5.26, 4.99, 23.02], [1.55, 8.18, 23.33], [2.44, 5.46, 23.11], [3.42, 2.76, 23.17], [-1.25, 8.77, 23.11], [-0.32, 5.97, 23.08], [0.57, 3.22, 23.02], [-3.07, 6.56, 23.03], [-2.21, 3.84, 23.08], [8.09, 4.4, 23.07], [-5.94, 7.06, 23.11], [4.4, 7.66, 23.07], [-5.82, 5.18, 1.58], [-0.18, 1.92, 1.57], [-2.05, 5.19, 1.58], [3.58, 1.97, 1.79], [1.69, 5.19, 1.58], [-0.18, 8.45, 1.58], [5.45, 5.2, 1.57], [1.7, 7.38, 2.34], [7.33, 4.13, 2.34], [-3.93, 4.12, 2.34], [1.67, 0.84, 2.37], [-0.18, 4.11, 2.34], [-2.03, 7.36, 2.37], [3.58, 4.17, 2.38], [1.67, 9.55, 3.13], [-2.06, 3.05, 3.13], [-3.94, 6.3, 3.15], [1.69, 3.06, 3.14], [-0.16, 6.28, 3.12], [5.46, 3.06, 3.13], [3.58, 6.34, 3.15], [-3.96, 4.24, 4.66], [-5.83, 7.49, 4.67], [-0.19, 4.22, 4.65], [-2.08, 7.49, 4.67], [3.56, 4.26, 4.68], [1.68, 7.49, 4.65], [7.32, 4.25, 4.65], [3.55, 6.44, 5.43], [1.68, 9.68, 5.42], [-2.07, 3.18, 5.43], [-3.96, 6.42, 5.45], [1.69, 3.16, 5.42], [-0.2, 6.4, 5.4], [5.43, 3.17, 5.41], [3.56, 8.62, 6.19], [-0.2, 2.1, 6.17], [-2.08, 5.36, 6.22], [3.56, 2.1, 6.21], [1.68, 5.35, 6.18], [-0.2, 8.59, 6.13], [5.44, 5.36, 6.16], [-2.1, 3.31, 7.73], [-3.95, 6.55, 7.73], [1.69, 3.27, 7.69], [-0.22, 6.5, 7.68], [5.39, 3.3, 7.69], [3.53, 6.56, 7.72], [1.66, 9.8, 7.7], [5.4, 5.48, 8.45], [3.56, 8.76, 8.5], [-0.19, 2.26, 8.48], [-2.08, 5.5, 8.56], [3.55, 2.22, 8.54], [1.65, 5.43, 8.48], [-0.27, 8.68, 8.41], [-3.97, 4.41, 9.27], [-5.86, 7.68, 9.28], [-0.22, 4.42, 9.32], [-2.12, 7.66, 9.33], [3.54, 4.41, 9.27], [1.65, 7.64, 9.1], [7.3, 4.36, 9.09], [-0.16, 2.33, 10.73], [-2.09, 5.61, 10.84], [3.51, 2.32, 10.78], [1.64, 5.59, 10.74], [-0.26, 8.78, 10.65], [5.38, 5.57, 10.67], [3.58, 8.82, 10.74], [7.4, 4.41, 11.32], [-3.93, 4.46, 11.67], [-5.88, 7.9, 11.75], [-0.26, 4.62, 11.92], [-2.22, 7.78, 11.87], [3.57, 4.54, 11.68], [1.67, 7.77, 11.31], [-2.06, 3.26, 11.94], [-4.18, 6.63, 12.23], [1.71, 3.57, 12.16], [-0.12, 6.94, 12.24], [5.44, 3.48, 12.1], [3.44, 6.74, 12.21], [1.74, 9.8, 12.21], [5.25, 4.89, 14.42], [1.57, 8.07, 14.27], [2.48, 5.37, 14.3], [3.44, 2.67, 14.17], [-1.25, 8.61, 14.34], [-0.35, 5.87, 14.46], [0.56, 3.19, 14.37], [-3.08, 6.48, 14.43], [-2.22, 3.79, 14.37], [8.17, 4.32, 14.42], [-5.94, 7.02, 14.34], [4.42, 7.61, 14.4], [3.7, 4.29, 15.8], [-0.01, 7.57, 15.83], [0.92, 4.84, 15.85], [1.88, 2.14, 15.78], [-2.81, 8.13, 15.81], [-1.88, 5.39, 15.9], [-0.97, 2.69, 15.87], [-4.7, 5.97, 15.85], [5.61, 6.49, 15.87], [6.55, 3.79, 15.84], [1.88, 9.71, 15.83], [2.81, 7.02, 15.8], [5.3, 4.87, 17.28], [1.56, 8.13, 17.27], [2.48, 5.41, 17.26], [3.43, 2.7, 17.24], [-1.26, 8.68, 17.27], [-0.32, 5.96, 17.3], [0.62, 3.24, 17.27], [-3.14, 6.51, 17.29], [-2.21, 3.79, 17.29], [8.13, 4.32, 17.29], [-5.96, 7.04, 17.27], [4.36, 7.59, 17.28], [3.73, 4.34, 18.72], [-0.01, 7.61, 18.74], [0.93, 4.89, 18.73], [1.87, 2.17, 18.72], [-2.84, 8.16, 18.72], [-1.89, 5.43, 18.73], [-0.96, 2.71, 18.73], [-4.72, 5.98, 18.73], [5.62, 6.52, 18.73], [6.56, 3.8, 18.73], [1.86, 9.76, 18.74], [2.8, 7.06, 18.73], [5.3, 4.9, 20.16], [1.55, 8.16, 20.23], [2.49, 5.45, 20.18], [3.43, 2.74, 20.18], [-1.27, 8.7, 20.19], [-0.32, 5.99, 20.19], [0.61, 3.27, 20.16], [-3.15, 6.54, 20.17], [-2.21, 3.82, 20.17], [8.12, 4.35, 20.18], [-5.97, 7.08, 20.19], [4.36, 7.63, 20.18], [-2.7, 1.36, 13.03]]}, "notes_on_the_results": {"doubts": ["For C as an interstitial, at the interface: at its highest point in either direction the two sides have sheared by 0.5 Å, which one defect couldn't do to a wide interface, so that barrier may depend on the cell's width.", "For C as an interstitial, in the perfect crystal: its lowest form has an atom on another element's site, and might come apart. Such forms weren't sought systematically, so other cells may have one that was missed. In r²SCAN, at the relaxations' settings, it lies 0.82 eV under the lowest relaxed form with none, from which its barriers would be that much lower. Its routes don't pass that form, so its barriers assume equilibrium between the forms, and leaving it may take more.", "For C as an interstitial, in the perfect crystal: its lowest form also has Co of the clean cell over 0.7 Å from any site, as when the guest pushes an atom aside or takes its place."]}, "run_times": ["search for forms and paths on the learned potential PET-MAD, 2 runs (97 to 190 atoms): 3 to 5,934 s each on 16 vCPUs (AMD EPYC).", "r²SCAN relaxations of forms, paths and saddles in the DFT code, 21 runs (97 to 190 atoms): 92 to 5,728 s each on 8 vCPUs (AMD EPYC, AMD EPYC 9755, Intel Xeon).", "r²SCAN relaxations of forms, paths and saddles in the DFT code, in which at least one calculation stopped for want of memory, 34 runs: 464 to 6,127 s each on 8 vCPUs (AMD EPYC, AMD EPYC 9755, Intel Xeon).", "r²SCAN relaxations of forms, paths and saddles in the DFT code, 34 runs (190 atoms): 351 to 8,552 s each on 16 vCPUs (AMD EPYC, AMD EPYC 9755, Intel Xeon, Intel Xeon 6975P-C, Intel Xeon Platinum 8175M).", "search for forms and paths on the learned potential PET-MAD, 19 runs (97 to 190 atoms): 2 to 4,476 s each on 8 vCPUs (AMD EPYC, Intel Xeon).", "r²SCAN single point, with a search for lower electronic states, in the DFT code, 11 runs (190 atoms): 70 to 81 s each on one H100.", "PBEsol stresses of the perfect crystal, for its lattice, in the DFT code (3 atoms): 6 s on 16 vCPUs (AMD EPYC).", "PBEsol single point, with a search for lower electronic states, in the DFT code, 2 runs (190 atoms): 33 to 36 s each on one H100.", "RPBE stresses of the perfect crystal, for its lattice, in the DFT code (3 atoms): 6 s on 16 vCPUs (AMD EPYC).", "RPBE single point, with a search for lower electronic states, in the DFT code, 2 runs (190 atoms): 32 to 33 s each on one H100.", "r²SCAN single point, with a search for lower electronic states, in the DFT code (189 atoms): 73 s on one H200.", "PBEsol single point, with a search for lower electronic states, in the DFT code (189 atoms): 31 s on one H200.", "RPBE single point, with a search for lower electronic states, in the DFT code (189 atoms): 32 s on one H200.", "r²SCAN single point, with a search for lower electronic states, in the DFT code, 5 runs (96 to 97 atoms): 316 to 971 s each on 8 vCPUs (AMD EPYC, AMD EPYC 9755, Intel Xeon).", "PBEsol single point, with a search for lower electronic states, in the DFT code, 3 runs (96 to 97 atoms): 161 to 219 s each on 8 vCPUs (AMD EPYC, Intel Xeon).", "RPBE single point, with a search for lower electronic states, in the DFT code, 3 runs (96 to 97 atoms): 174 to 276 s each on 8 vCPUs (AMD EPYC, AMD EPYC 9755)."]}